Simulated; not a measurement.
{"formula": "Ni2Pt", "space_group": "Cmcm", "property": "magnetic ground state among collinear orders", "method": {"name": "r²SCAN", "program": "dft", "known_error": "On metals of V to Ni other than oxides and halides in our tests, it told rightly whether a magnet has a net moment or is an antiferromagnet in 82 of 96, made strong magnets' net moments 14% too large on average, and gave moments to 13 of 22 that have no magnetic order. Its competing phases and elements may have used any of our builds. Put on one zero, their energies agreed within 0.13 meV per atom in nine of ten, but about one magnetic run in fifty ended in another state."}, "notes": ["The moments are spins alone, and a site's is that within a sphere whose radius is about 0.4 of its atom's shortest bond.", "The values with spin–orbit coupling rest on a further run, with no atom moved and the spins started along c. All the others leave it out.", "Moments that are too large can reverse the polarisation's sign, as they do in iron.", "In our tests r²SCAN made most magnetic metals' net moments too large, a few by over half. A weak moment can be several times too large, and even a large one may not be real."], "caution": "Some of these results are doubtful; see the notes after them.", "values": {"magnetic_order": "ferromagnetic", "kind_of_order_is_decided_in_this_method": true, "net_moment_μB_per_formula_unit": 1.99, "magnetisation_T": 0.63, "site_moments_μB": {"Ni": 0.88, "Pt": 0.38}, "spin_polarisation_at_fermi_level_percent": -75, "with_spin_orbit": {"sizes_of_spin_moments_μB": {"Ni": 0.86, "Pt": 0.38}, "net_spin_moment_μB_per_formula_unit": 1.95}, "without_it_on_the_same_k_points": {"sizes_of_spin_moments_μB": {"Ni": 0.89, "Pt": 0.38}, "net_spin_moment_μB_per_formula_unit": 2.01}, "list_of_orders": [{"order": "parallel spins", "energy_meV_per_magnetic_atom": 0}, {"order": "spins opposed in none of the Ni–Pt pairs at 2.55 Å, none of the Ni–Ni pairs at 2.55 Å, half at 2.57 Å and none at 2.62 Å (0.2 μB on Pt)", "energy_meV_per_magnetic_atom": 55}, {"order": "spins opposed in none of the Ni–Ni pairs at 2.55 Å, none at 2.57 Å and all at 2.62 Å (no moment on Pt)", "energy_meV_per_magnetic_atom": 75}]}, "structure": {"cell": {"a": 7.707, "b": 4.457, "c": 4.312}, "sites": [["Ni", "8g", 0.1692, 0.1768, 0.25], ["Pt", "4c", 0, 0.6863, 0.25]], "relaxed_in": "r²SCAN", "starting_structure": "a calculated one from the Alexandria database"}, "ground_state": {"method": "r²SCAN", "program": "dft", "energy_above_hull_meV_per_atom": 60}, "notes_on_the_results": {"notes": ["By their coarse meshes of k-points, the list's energies can be several meV off.", "The polarisation is averaged over about 0.1 eV, and is negative since it favours the minority spin.", "Another structure of this formula, one from Alexandria in space group Cmcm too but with its atoms arranged differently, lies 53 meV per atom below the crystal.", "This is the lowest state found from 16 collinear starts. The list's distances and energies, per Ni, are from rougher runs with fewer k-points, on the structure relaxed from parallel spins. With the two compared states relaxed and with the full k-points, the best other state lies 48 meV per Ni higher. The list leaves out further states, from +84 up."]}}